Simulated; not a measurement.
{"formula": "Tb5Ge3B", "space_group": "P6_3/mcm", "property": "plasma frequency and Fermi velocity", "method": {"name": "r²SCAN", "program": "Our DFT code and BoltzTraP2 26.3.1", "known_error": "In our tests on 28 metals, its plasma frequencies missed the measured ones by 13% in the median and were mostly too high, most of all in the magnets Fe and FeSn, at 1.7 and 2.6 times the measured."}, "notes": ["BoltzTraP2 interpolated the bands from 720 irreducible k-points. The sums over the Fermi surface are at 300 K, without spin–orbit coupling. The plasma frequency is Drude's, unscreened. All electrons are taken to have one mean free path λ, which isn't calculated. Correlations that make electrons heavier are left out.", "The remaining notes are on the crystal's structure and ground state.", "Tb is calculated as trivalent, with its 4f electrons held in the core, so their moment and levels are left out. Its PAW file is pslibrary's, regenerated with an added f projector that was set by agreement with VASP."], "values": {"plasma_frequency_eV": 2.21, "rms_fermi_velocity_1e5_m_per_s": 2.42, "resistivity_times_mean_free_path_1e-16_ohm_m2": 26.3, "lowest_plasma_frequency_eV": 1.6, "highest_plasma_frequency_eV": 3.09, "resistivity_times_mean_free_path_along_best_axis_1e-16_ohm_m2": 13.7, "resistivity_times_mean_free_path_along_worst_axis_1e-16_ohm_m2": 48.3}, "structure": {"cell": {"a": 8.612, "c": 6.45}, "sites": [["Tb", "4d", "1/3", "2/3", 0], ["Tb", "6g", 0.2369, 0, 0.25], ["Ge", "6g", 0.5995, 0, 0.25], ["B", "2b", 0, 0, 0]], "relaxed_in": "r²SCAN", "starting_structure": "a calculated one from the Materials Project"}, "ground_state": {"method": "r²SCAN", "program": "our DFT code", "energy_above_hull_meV_per_atom": 157, "magnetic_order_without_4f_moments": "none"}, "notes_on_the_results": {"notes": ["The plasma frequency is 1.60 eV in the ab plane and 3.09 along c, with a root mean square of 2.21. On their own k-mesh, these sums have 0.74 states per eV and atom at the Fermi level.", "The resistivity times λ is 48.3 × 10⁻¹⁶ Ω m² in the ab plane and 13.7 along c, with a harmonic mean of 26.3."]}, "run_times": {"this_property": ["Our DFT code, r²SCAN single point with band energies, 9 runs (18 atoms, 150 k-points): from 12 s (bands at 28 k-points) to 65 s (bands at 720 k-points) on 16 vCPUs (AMD EPYC), summing to 5.5 min.", "BoltzTraP2, band interpolation and Boltzmann transport, 5 runs (18 atoms, 9 bands): from 2 s (28 irreducible k-points) to 11 s (720 irreducible k-points) on 4 vCPUs (AMD EPYC), summing to 24 s.", "Together these used 89 vCPU-minutes."]}}